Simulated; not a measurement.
{"fragment": "CH3CH(CH3)CH3", "formula": "C4H10", "face": "D0₂₃-ZrAl₃(110)", "about": "Part of a network of reactions for the thermal atomic layer deposition of ZrAl3 on itself. The slab was cut from the crystal at rev-vdW-DF2's lattice (a = 4.007, c = 17.296 Å), and is 8.6 Å thick, with its lowest 57% of atoms held and Al outermost. In rev-vdW-DF2 it had the lowest surface energy of 26 endings of 5 low-index faces that aren't polar, each in its smallest cell, at chemical potentials midway between those of the film's equilibria with its two neighbouring solids. In rev-vdW-DF2's tests of this slab with Cl, CO and an adatom, a finer k-mesh than the energies' moved an energy of adsorption by up to 0.03 eV (1.9%), a wider cell (where the site was the same) by 0.01 eV (0.7%), and more held layers by 0.05 eV (3.6%), where the percentages are of those energies' mean size. The film is taken to be this form of the crystal, though it may grow in another, or be amorphous.", "method": "Plane-wave PAW DFT. rev-vdW-DF2 made the structures and vibrations, from starts that learned potentials proposed, and r²SCAN+rVV10, optB88-vdW and RPBE are single points on those structures. optB88-vdW is close kin to rev-vdW-DF2, so their agreement shows little, and RPBE has no dispersion, so it binds large fragments too weakly. A star marks what is adsorbed. Each fragment is alone in its cell on a clean face, where a film that grows is crowded and rough. Energies are electronic, with no zero-point energy unless they say so. The slab is Al66Zr18, with its lowest 48 atoms held, in a cell of 1.47 nm² by 27.5 Å, with a dipole correction. Its k-mesh is 2×2 shifted for structures and 3×3 shifted for energies, which are extrapolated from a Gaussian smearing of 0.2 eV. Each energy had a search for lower electronic states. rev-vdW-DF2's also tested for a magnet, and the other methods have spin only where it found one. Free molecules and solids were relaxed in rev-vdW-DF2 too, in cells and meshes of their own, and each method has one cutoff for them and the slab. Atoms count as bonded within 1.22 times the sum of their covalent radii plus 0.1 Å, and hollows of different stacking aren't told apart. Wavenumbers are with the slab held still, so by the reduced mass the stretch of a bond to one of its atoms is too low, by up to about half where that atom is much the lighter.", "search": "The learned potential PET-MAD relaxed 112 starts, which were made by docking it at random sites. It then tried 64 changes to the lowest. Another learned potential relaxed 144 more starts. DFT relaxed 5 of the proposed structures.", "known_errors": ["Against 9 binding energies of H, O and small molecules on Ru, Rh and Ir, derived from measurements, the mean absolute error was 0.33 eV (29% of the mean size) in rev-vdW-DF2, 0.49 (43%) in r²SCAN+rVV10, 0.33 (29%) in optB88-vdW and 0.29 (25%) in RPBE. In rev-vdW-DF2, all of them were too strong. RPBE's error is mostly that of NH₃ and two alkanes, which it binds too weakly or not at all. In rev-vdW-DF2, 7 differences between them of over 0.2 eV (0.61 on average) were 25% off, and 100% had the right sign. So rev-vdW-DF2 missed our pass mark (0.2 eV and 25%, with differences under 50% off and 85% right in sign). Trends between faces are barely tested. No measured case had a halogen, a precursor or a large ligand, or was on Mo or a compound.", "A random 75 early fragments were searched again, about three times as hard and from another seed. In rev-vdW-DF2 that found a state over 0.1 eV lower (3% of a mean formation energy) in 6 of them, by at most 0.8 eV. The larger ones among them had had about 50 to 65 starts on PET-MAD, where later ones have 112."], "adsorption_energy_eV": {"reaction": "CH3CH(CH3)CH3(g) → CH3CH(CH3)CH3*", "rev-vdW-DF2": -0.36, "r²SCAN+rVV10": -0.34, "optB88-vdW": -0.43, "RPBE": 0.14, "range": "0.57 eV, 180% of their mean size (0.09 eV without RPBE)", "signs": "differ, but only by RPBE's"}, "formation_energy_eV": {"reaction": "4 CH4(g) → CH3CH(CH3)CH3* + 3 H2(g)", "rev-vdW-DF2": 1.54, "r²SCAN+rVV10": 1.81, "optB88-vdW": 1.47, "RPBE": 2.51, "range": "1.04 eV, 57% of their mean size (0.34 eV without RPBE)", "signs": "agree"}, "desorption": {"about": "Whole, by detailed balance with an ideal gas, assuming that every collision sticks with no barrier, on 15 sites a nm². It may react sooner. The adsorbate's atoms vibrate harmonically on a rigid slab, with imaginary modes and those under 50 cm⁻¹ raised to that, which understates the entropy of what is loosely bound.", "°C": [200, 300, 400], "rev-vdW-DF2_zero_point_change_on_adsorbing_eV": 0.01, "free_energy_of_adsorption_at_10_Pa_eV": {"rev-vdW-DF2": [0.72, 0.93, 1.14], "r²SCAN+rVV10": [0.74, 0.95, 1.16], "optB88-vdW": [0.64, 0.86, 1.07]}, "log10_rate_constant_per_s": {"rev-vdW-DF2": [11.7, 12.2, 12.5], "r²SCAN+rVV10": [11.9, 12.3, 12.6], "optB88-vdW": [10.9, 11.5, 11.9], "range": [1.0, 0.8, 0.7]}, "unbound_at_this_structure_or_too_weakly_bound_for_a_rate_in": ["RPBE"]}, "in_rev-vdW-DF2": {"bonded": "no bond to the slab", "bonds_to_the_slab_Å": "none, and the nearest contact is 3.09 Å", "own_bonds_Å": {"C1–C5": 1.53, "C5–C7": 1.53, "C5–C11": 1.53}, "bader_charge_e": -0.08, "bader_charges_e": {"C1": 0.02, "C5": 0.08, "C7": 0.02, "C11": 0.01}, "work_function_eV": {"clean": 4.21, "with_it": 4.16}, "largest_move_of_a_slab_atom_Å": 0.01, "wavenumbers_cm-1": "15 26 38 50 60 68 228 265 268 358 360 425 784 892 894 925 949 952 1156 1157 1165 1306 1307 1345 1346 1375 1426 1428 1428 1450 1451 1455 2853 2911 2917 2922 2970 2974 2983 2985 2989 2991", "poses_and_their_eV_above_it_on_the_structures_mesh": [["no bond to the slab", 0.0], ["no bond to the slab", 0.02]], "structure_Å": "C1 0.00 0.00 3.72; H2 -1.05 -0.19 3.45; H3 0.09 -0.09 4.81; H4 0.24 1.04 3.45; C5 0.94 -0.99 3.02; H6 0.81 -0.85 1.93; C7 0.57 -2.43 3.36; H8 -0.47 -2.66 3.07; H9 0.66 -2.61 4.45; H10 1.24 -3.15 2.85; C11 2.40 -0.69 3.36; H12 2.58 -0.80 4.44; H13 3.08 -1.39 2.84; H14 2.68 0.33 3.07"}, "run_times": ["a search for a fragment's poses with the learned potential PET-MAD (98 atoms): 492 s on 16 vCPUs (Intel Xeon).", "relaxations with a learned potential, and not DFT (98 atoms): 30 s on one shared H100.", "rev-vdW-DF2 relaxation of a slab, 6 runs (84 to 98 atoms): 34 to 429 s each on 16 vCPUs (AMD EPYC, Intel Xeon).", "rev-vdW-DF2 single point on a slab, with a search for lower electronic states, 3 runs (84 to 98 atoms): 20 to 343 s each on 16 vCPUs (AMD EPYC).", "r²SCAN+rVV10 single point on a slab, with a search for lower electronic states, 2 runs (84 to 98 atoms): 112 to 301 s each on 16 vCPUs (AMD EPYC, Intel Xeon).", "optB88-vdW single point on a slab, with a search for lower electronic states, 2 runs (84 to 98 atoms): 71 to 94 s each on 16 vCPUs (AMD EPYC, Intel Xeon).", "RPBE single point on a slab, with a search for lower electronic states, 2 runs (84 to 98 atoms): 30 to 49 s each on 16 vCPUs (AMD EPYC, Intel Xeon).", "rev-vdW-DF2 force constants of an adsorbate by finite differences in the DFT code, 3 runs (98 atoms): 358 to 457 s each on 16 vCPUs (AMD EPYC)."]}